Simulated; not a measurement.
{"formula": "Ba3CoSb2O9", "space_group": "P-3m1", "property": "orbital make-up of the electronic states", "method": {"name": "r²SCAN+U (U = 2.3 eV on Co), with Löwdin's projections of the states", "program": "our DFT code", "known_error": "In our tests on eleven compounds of Cr to Ni, VASP's U, which acts on other orbitals than our DFT code's, gave the d states 1 to 9 points more of the valence edge, in one made the lowest empty state another band's, and moved the d states' centre up by up to 0.4 eV and the anion's p down by up to 0.6 in the five where those were compared, while another choice of orbitals often changes a share by 10 to 60% of itself."}, "notes": ["Our DFT code projects the states on free atoms' orbitals, made orthogonal by Löwdin's method, and our own script averages over energy, so counts and shares are approximate.", "A shell's centre is the mean energy of the middle 80% of its filled states, over all its element's atoms, and its marks are the means around their 10% and 90% points. Its count includes its share of the bonds, so a formally empty shell has one too.", "What a shell has below the lowest energy that is counted, as in the 2s bands of N, O and F, is left out, so its count can be short.", "Energies are from the valence-band top, and states are counted down to −12 eV, or −17 for Ba 5p and Sb 5s. A shell may have gaps between its marks, so its centre is a mean and needn't be a level. Weight in a distant band can pull a mark far out, and the centre too.", "The U lowers the filled states of the shell that it acts on and raises the empty ones, so these figures depend on its size.", "The shares of the highest filled and the lowest empty state are means over any states that are degenerate with them. Those within 0.3 eV can differ, since a flatter band nearby can outweigh that state.", "The rest of the states lies in shells that aren't named, such as most elements' outer s, or in no orbital, as between the atoms. Most metals' empty p shells aren't projected on, so their neighbours' counts and shares take in part of that weight.", "The empty d shell of Ba is projected on for the shares, and not for the counts.", "The d shell of Ba is wide enough to take in part of the neighbours' states, so its weight in the filled states can be too high.", "These states are calculated without spin–orbit coupling, which would split Ba 5p and Sb 5p.", "The remaining notes are on the crystal's structure and ground state.", "In our tests on oxides, the gap in r²SCAN with a U missed measured ones by 0.5 eV on average, and was about as often too wide as too narrow.", "r²SCAN+U can choose the wrong magnetic order, or give one to a crystal that really has none."], "caution": "The crystal's structure or ground state is in some doubt; see the notes after the results.", "values": {"filled_shells": {"Ba 5p": {"electrons_per_atom": 5.9, "centre_eV": -10.71, "lower_mark_eV": -11.0, "upper_mark_eV": -9.4}, "Co 3d": {"electrons_per_atom": 7.2, "centre_eV": -2.56, "lower_mark_eV": -4.9, "upper_mark_eV": -0.2}, "Sb 5s": {"electrons_per_atom": 0.7, "centre_eV": -8.54, "lower_mark_eV": -9.9, "upper_mark_eV": -5.8}, "Sb 5p": {"electrons_per_atom": 1.1, "centre_eV": -5.11, "lower_mark_eV": -7.8, "upper_mark_eV": -2.5}, "O 2p": {"electrons_per_atom": 5.2, "centre_eV": -2.46, "lower_mark_eV": -6.0, "upper_mark_eV": -0.9}}, "shares_within_0.3_eV_of_the_valence_band_top_percent": {"Co 3d": 61, "O 2p": 35, "Ba 5d": 1, "the rest": 2}, "shares_within_0.3_eV_of_the_conduction_band_bottom_percent": {"Sb 5s": 39, "O 2p": 21, "Sb 5p": 9, "the rest": 31}, "shares_of_the_highest_filled_state_percent": {"Co 3d": 59, "O 2p": 39, "Ba 5d": 1, "the rest": 1}, "shares_of_the_lowest_empty_state_percent": {"Sb 5s": 40, "O 2p": 17, "Sb 5p": 9, "the rest": 34}}, "structure": {"cell": {"a": 5.777, "c": 7.121}, "sites": [["Ba", "1a", 0, 0, 0], ["Ba", "2d", "1/3", "2/3", 0.3447], ["Co", "1b", 0, 0, 0.5], ["Sb", "2d", "1/3", "2/3", 0.8283], ["O", "3e", 0.5, 0, 0], ["O", "6i", 0.1708, 0.8292, 0.6779]], "relaxed_in": "r²SCAN+U (U = 2.3 eV on Co)", "starting_structure": "a calculated one from the Alexandria database"}, "ground_state": {"method": "r²SCAN+U", "program": "our DFT code", "energy_above_hull_meV_per_atom": 0, "magnetic_order": "antiferromagnetic"}, "notes_on_the_results": {"notes": ["The highest energy at which Ba 5p holds most of the states is −10.37 eV, and the next band begins 0.10 eV above that.", "The remaining notes are on the crystal's structure and ground state.", "The electrons with a U may settle in several states, and this is the lowest that a search found in this cell."]}, "run_times": {"this_property": ["Our DFT code, r²SCAN+U single point with density of states, 2 runs (30 atoms, 6×6×6 k-mesh, 11×11×11 k-mesh for the density of states, spin-polarised): 7.3 to 8.4 min each on 16 vCPUs (AMD EPYC).", "Of these, the runs added for the analysis of the shells (methods run: r²SCAN+U) used 2.2 vCPU-hours.", "Of these, the runs added for the analysis of the band edges (methods run: r²SCAN+U) used 1.9 vCPU-hours.", "A calculation may also rest on runs that weren't added for it."]}}